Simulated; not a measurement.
{"formula": "MgSc2Te4", "space_group": "Fd-3m", "property": "effective masses", "method": {"name": "r²SCAN+rVV10 without spin–orbit coupling or phonons, as the bare bands' conductivity masses, averaged over each edge's carriers at 300 K", "program": "The DFT code and BoltzTraP2 26.3.1", "known_error": "In our tests against HSE06 with spin–orbit coupling, r²SCAN's mean masses were 8% off for the electrons of 12 semiconductors and 13% off for the holes of nine, which were mostly too light."}, "notes": ["The distance to the next band is the least at one k-point, among the states within 0.1 eV of the edge.", "Spin–orbit coupling on its heavy atoms can change the masses markedly.", "Spin–orbit coupling splits a degenerate valence top, and in our tests on nine cubic crystals made the holes' density-of-states mass 1.8 times lighter.", "The remaining notes are on the crystal's structure and ground state.", "Without spin–orbit coupling, a narrow gap in r²SCAN+rVV10 of a compound of Sb, Te, Hg or Tl can be too wide as well as too narrow.", "With spin–orbit coupling a gap in r²SCAN+rVV10 is usually too narrow, so it needn't be nearer the real one than the gap without."], "structure": {"origin_choice": 2, "cell": {"a": 12.054}, "sites": [["Mg", "8a", 0.125, 0.125, 0.125], ["Sc", "16d", 0.5, 0.5, 0.5], ["Te", "32e", 0.2573, 0.2573, 0.2573]], "relaxed_in": "r²SCAN+rVV10", "starting_structure": "a calculated one, made by putting other elements into a structure from the Materials Project or the Crystallography Open Database and relaxing it with the learned potential PET-OMat"}, "values": {"electron_mass_mₑ": 0.45, "electron_density_of_states_mass_mₑ": 0.42, "effective_density_of_conduction_states_at_300_K_per_cm3": 6.8e+18, "conduction_bottom_at": "Γ", "distance_to_the_next_conduction_band_eV": 0.34, "hole_mass_mₑ": 0.57, "hole_density_of_states_mass_mₑ": 1.3, "effective_density_of_valence_states_at_300_K_per_cm3": 3.6e+19, "valence_top_at": "Γ", "distance_to_the_next_valence_band_eV": 0.0}, "ground_state": {"method": "r²SCAN+rVV10", "program": "dft", "energy_above_hull_meV_per_atom": 8, "magnetic_order": "none"}, "notes_on_the_results": {"notes": ["Three bands meet at the valence top."]}, "run_times": {"this_property": ["r²SCAN+rVV10 single point with band energies (14 atoms, 4×4×4 k-mesh, bands at 10 k-points): 17 s on 4 vCPUs (AMD EPYC).", "r²SCAN+rVV10 single point with band energies, 5 runs (14 atoms, 4×4×4 k-mesh): from 11 s (bands at 46 k-points) to 32 s (bands at 320 k-points) on 16 vCPUs (AMD EPYC), summing to 90 s.", "BoltzTraP2, band interpolation and Boltzmann transport (14 atoms, 6 bands, 162 irreducible k-points): 4 s on 4 vCPUs (AMD EPYC).", "Together these used 25 vCPU-minutes."]}}